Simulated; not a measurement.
{"formula": "Ta2Ni3S8", "space_group": "Pbam", "property": "point defect", "of": {"defect": "Ni on Ta's site"}, "method": {"name": "r²SCAN supercell at one k-point, searched from several starting structures in PBEsol, corrected for its size, and set against HSE06's band edges", "program": "VASP 6.6.1, with our DFT code for the band edges and the permittivity, and pydefect 0.10.1 for the correction"}, "notes": ["Charges from +3 to −3 were calculated, in a supercell of 78 atoms whose images lie 10.0 Å apart. There, at one mean-value k-point, away from Γ, VASP relaxed 37 defect structures with PBEsol, and then, with r²SCAN, the best at each charge that the defect held. A relaxation stops, often at its first step in the second functional, once it is predicted to gain under 4 meV more in the first or 8 meV in the second, and that gain is counted. One that runs out of steps may have up to 50 meV left. The size correction (after Kumagai and Oba) uses a static permittivity of 12.1 to 17.7 by axis."], "caution": "Some of these results are doubtful; see the notes after them.", "structure": {"cell": {"a": 10.36, "b": 14.264, "c": 3.327}, "sites": [["Ni", "2a", 0, 0, 0], ["Ni", "4g", 0.1484, 0.2681, 0], ["Ta", "4h", 0.1888, 0.8742, 0.5], ["S", "4g", 0.015, 0.8455, 0], ["S", "4g", 0.2122, -0.0002, 0], ["S", "4h", 0.0788, 0.3604, 0.5], ["S", "4h", 0.2321, 0.7086, 0.5]], "relaxed_in": "r²SCAN", "starting_structure": "a measured one from the Crystallography Open Database"}, "values": {"host_band_gap_eV": 1.09, "stable_charges": [1, 0, -1], "transition_levels": [{"charges": "+1/0", "above_valence_band_eV": 0.29, "below_conduction_band_eV": 0.8}, {"charges": "0/-1", "above_valence_band_eV": 0.93, "below_conduction_band_eV": 0.16}], "formation_energy_with_fermi_level_at_valence_band_top_eV": {"+1": 1.36, "0": 1.65, "-1": 2.58, "-2": 4.11}, "formation_energy_with_fermi_level_in_mid_gap_eV": 1.65, "growth_for_these_energies": {"favours_the_defect": "most", "chemical_potentials_from_elements_at_0_K_eV": {"Ni": -0.82, "Ta": -3.5}, "in_equilibrium_with": ["solid Ni₃S₄ from the Materials Project", "solid NiS₂ from the Materials Project"]}, "opposite_growth": {"chemical_potentials_from_elements_at_0_K_eV": {"Ni": -0.19, "Ta": -2.19}, "in_equilibrium_with": ["solid Ta₂NiS₅ from the Materials Project", "solid Ni₃S₂ from the Materials Project"], "adds_to_formation_energy_eV": 0.68}, "unpaired_electrons": {"+1": null, "0": 1, "-1": 0}, "capture_of_a_carrier": {"charge_before": 1, "captures": "electron", "zero_phonon_line_eV": 0.8, "relaxation_energy_eV": 0.39, "mean_phonon_energy_meV": 7, "huang_rhys_factor": 53.1, "classical_barrier_to_nonradiative_capture_eV": 0.11, "emission_peak_if_radiative_eV": 0.41, "emission_width_at_300_K_eV": 0.34}}, "ground_state": {"method": "r²SCAN", "program": "our DFT code", "energy_above_hull_meV_per_atom": 0, "magnetic_order": "none"}, "notes_on_the_results": {"notes": ["Aligned by the mean electrostatic potential, HSE06's valence-band top lies 0.41 eV below r²SCAN's, and its conduction-band bottom 0.04 eV below r²SCAN's, whose gap is 0.72 eV with the supercell's settings. These values leave out spin–orbit coupling, which hardly changes the ground state's gap. Unless it is said below, a deep level stays put while those edges move, so its depth changes by that edge's shift.", "At a charge of −1, it has 5 S at 2.21 to 2.37 Å and 2 Ni at 2.67 Å, where Ta had 6 S at 2.41 to 2.49 Å and 2 Ni at 2.81 Å (of which 2 Ni are now 3.66 Å away and 1 S is now 3.12 Å away), and lies 0.8 Å off the site, and one S atom has moved 0.8 Å towards the defect's site, and two S have formed a bond of 2.07 Å. At a charge of 0, with one unpaired electron and 41% of the atoms' spin on one Ni, it has 5 S at 2.22 to 2.28 Å and 2 Ni at 2.68 Å, where Ta had 6 S at 2.41 to 2.49 Å and 2 Ni at 2.81 Å (of which 2 Ni are now 3.68 Å away and 1 S is now 3.23 Å away), and lies 0.7 Å off the site, and one S atom has moved 1.0 Å towards the defect's site, and two S have formed a bond of 2.06 Å. At a charge of +1, with two unpaired electrons and 61% of the atoms' spin on three Ni, it has 6 S at 2.31 to 2.38 Å and 2 Ni at 2.94 Å, where Ta had 6 S at 2.41 to 2.49 Å and 2 Ni at 2.81 Å.", "At a charge of +1 the defect can capture an electron from the conduction-band bottom, which frees 0.80 eV. The atoms then move, by 8.2 amu^½ Å in mass-weighted distance, and give 0.39 eV to phonons, so the emission peaks at 0.41 eV. By the forces that set off that motion, the phonons' mean energy is 7 meV, and so the Huang–Rhys factor is 53. That makes the band 0.13 eV wide at half its height in the cold, and 0.34 eV at 300 K. The two states' parabolas cross 0.11 eV up, which is the classical barrier to capture without light. Any error in HSE06's gap passes into these energies. Stiff modes rule the phonons' mean energy, so the Huang–Rhys factor is a lower bound. This isn't the light of a transition within Ni's own d or f shells, which wasn't calculated. In our tests in GaN, this method's emission peaks were 0.15 to 0.9 eV too low.", "Where Ni has a partly filled d or f shell, its levels are less sure, since r²SCAN misplaces such a shell. The spin isn't settled, since with no unpaired electrons the charge of +1 lies only about 0.10 eV higher than with two.", "These further numbers aren't settled. At a charge of 0 the search for a trapped hole found one that is bound by 0.63 eV, but only 20% of it lies on its leading atom. The distortion that traps the hole costs 0.08 eV, so that its light would peak at 0.38 eV.", "These numbers aren't settled, and are only for information. With the Fermi level at the valence-band top, the formation energy came out at 1.54 eV at a charge of +2.", "With the Fermi level at the valence-band top, the formation energy is 2.73 eV at a charge of +3 and 5.78 eV at −3. By these runs those charges are never stable, and in a larger cell the defect may not keep them.", "The level (+1/0) lies inside r²SCAN's own valence band, and would leave the gap if it moved with that edge to HSE06's. Only the nearest neighbours are listed, so longer bonds may be left out.", "The remaining notes are on the crystal's structure and ground state.", "At its size, the gap in r²SCAN is typically 20 to 40% too narrow, by our tests, and can be under half the real one."], "on_the_method": {"known_error": "This sort of defect wasn't checked systematically, but donors' levels deeper than 0.1 eV were 0.4 eV from measured ones on average, and anion vacancies' 0.6 eV; formation energies were 0.5 eV off for Schottky and Frenkel pairs, nearly all in halides, and a like calculation of neutral oxygen vacancies was 0.8 eV off."}}, "run_times": {"this_property": ["Our DFT code, HSE06 single point with band energies (26 atoms, 32 k-points, bands at 6 k-points): 5.5 min on 32 vCPUs (AMD EPYC).", "Our DFT code, HSE06 single point (26 atoms, 32 k-points): 3.2 min on 32 vCPUs (AMD EPYC).", "Our DFT code, r²SCAN single point with band energies (26 atoms, 40 k-points, bands at 4 k-points): 34 s on 4 vCPUs (AMD EPYC).", "Our DFT code, r²SCAN DFPT Γ-point phonons, permittivity and Born charges with their ground state (26 atoms, 60 k-points, 144-point k-mesh for the density and further k-points of its own for the field's response): 17 s on one H100 GPU.", "pydefect, finite-size charge corrections, 48 runs: 2 to 4 s each on 4 vCPUs (AMD EPYC), summing to 2.1 min.", "Its runs, timed or not, include those on the perfect crystal, and any on an element, but not those behind its hull of competing phases."]}}